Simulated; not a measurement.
{"formula": "La2Pd4GaAs3", "space_group": "P-4m2", "property": "plasma frequency and Fermi velocity", "method": {"name": "r²SCAN", "program": "The DFT code and BoltzTraP2 26.3.1", "known_error": "In our tests on 28 metals, its plasma frequencies missed the measured ones by 13% in the median and were mostly too high, most of all in the magnets Fe and FeSn, at 1.7 and 2.6 times the measured."}, "notes": ["BoltzTraP2 interpolated the bands from 270 irreducible k-points. The sums over the Fermi surface are at 300 K, without spin–orbit coupling. The plasma frequency is Drude's, unscreened. All electrons are taken to have one mean free path λ, which isn't calculated. Correlations that make electrons heavier are left out."], "values": {"plasma_frequency_eV": 4.07, "rms_fermi_velocity_1e5_m_per_s": 5.47, "resistivity_times_mean_free_path_1e-16_ohm_m2": 17.0, "lowest_plasma_frequency_eV": 3.36, "highest_plasma_frequency_eV": 4.39, "resistivity_times_mean_free_path_along_best_axis_1e-16_ohm_m2": 14.7, "resistivity_times_mean_free_path_along_worst_axis_1e-16_ohm_m2": 24.8}, "structure": {"cell": {"a": 4.355, "c": 10.289}, "sites": [["La", "2g", 0, 0.5, 0.2447], ["Pd", "1a", 0, 0, 0], ["Pd", "1b", 0.5, 0.5, 0], ["Pd", "2g", 0, 0.5, 0.6254], ["Ga", "1c", 0.5, 0.5, 0.5], ["As", "1d", 0, 0, 0.5], ["As", "2g", 0, 0.5, 0.8658]], "relaxed_in": "r²SCAN", "starting_structure": "a calculated one from the Alexandria database"}, "ground_state": {"method": "r²SCAN", "program": "dft", "energy_above_hull_meV_per_atom": 59, "magnetic_order": "none"}, "notes_on_the_results": {"notes": ["The plasma frequency is 4.39 eV in the ab plane and 3.36 along c, with a root mean square of 4.07. On their own k-mesh, these sums have 0.41 states per eV and atom at the Fermi level.", "The resistivity times λ is 14.7 × 10⁻¹⁶ Ω m² in the ab plane and 24.8 along c, with a harmonic mean of 17.0."]}, "run_times": {"this_property": ["r²SCAN single point with band energies (10 atoms, 256 k-points, bands at 50 k-points): 34 s on 4 vCPUs (AMD EPYC).", "r²SCAN single point with band energies, 4 runs (10 atoms, 256 k-points): from 15 s (bands at 115 k-points) to 47 s (bands at 320 k-points) on 16 vCPUs, summing to 2.0 min.", "BoltzTraP2, band interpolation and Boltzmann transport, 3 runs (10 atoms, 5 bands): from 5 s (50 irreducible k-points) to 6 s (270 irreducible k-points) on 4 vCPUs (AMD EPYC), summing to 16 s.", "Together these used 35 vCPU-minutes."]}}